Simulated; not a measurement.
{"material": "monolayer GaSe on Fe(100)", "family": "contacts to monolayer semiconductors", "design": {"channel": "GaSe", "contact": "Fe", "face": "(100)"}, "method": "r²SCAN+rVV10 with PAW at 420 eV and 0.1 eV of Gaussian smearing relaxes one sheet on a slab at least 6.5 Å thick, from a structure that the learned potential PET-MAD has chosen and relaxed. A metal's values are the mean of two thicknesses. The free sheet's band edges are HSE06's, with spin–orbit shifts from r²SCAN in VASP.", "check_against_measurements": {"summary": "Against published spectra of 18 monolayers on clean conductors (such as those of Bruix et al.), hole barriers were 0.20 eV off (root mean square, and 0.64 at worst), and the change from one channel to another 0.13 eV off, while three monolayer transistors' electron barriers (Xing et al. and Liu et al.) were 0.16 to 0.63 eV under the calculated ones. The change from one contact to another is much less sure: in those spectra it was 0.23 eV off, no better than predicting no change (0.20), and in devices, mostly of thicker flakes that were calculated as one sheet, it was 0.34 eV off against 0.42, a gain that rests on one laboratory's series, with only 5 of 14 large calculated changes measured at half their size or more. One more measured contact gave no result, as its relaxation didn't settle. A later comparison, with one spectrum each of MoSSe, WSSe, PtTe₂, phosphorene, arsenene and PbI₂ (such as that of Sakano et al.), was worse: their hole barriers were 0.38 eV off (0.73 for phosphorene), and a change of channel 0.41 eV, against 0.73 for predicting none. Beyond those, only the dichalcogenides of Mo and W, PtSe₂, InSe and GaSe were compared. The other properties, the metallic compounds and most of the other contacts weren't.", "properties": {"electron barrier": {"bar": "missed, with an error of 0.23 eV in a change of contact in spectra, against 0.20 for predicting no change, though it met the bar in devices and, over all the spectra, for a change of channel", "least_change_taken_as_resolved": "0.45 eV"}, "hole barrier": {"bar": "missed, with an error of 0.23 eV in a change of contact in spectra, against 0.20 for predicting no change, though it met the bar in devices and, over all the spectra, for a change of channel", "least_change_taken_as_resolved": "0.45 eV"}}, "failed": {"a barrier's change between two contacts, against spectra": "an error in a change of 0.23 eV, against a bar of 0.40 and 0.20 for predicting no change, though it beat that against devices"}}, "no_result": "The atoms were still rearranging after 15 steps of relaxation.", "run_times": ["starting structure from the learned potential PET-MAD, 2 runs (130 to 145 atoms): 152 to 242 s each on 16 vCPUs (AMD EPYC).", "r²SCAN+rVV10 relaxation in our DFT code, 6 runs (130 to 145 atoms): 5,664 to 6,374 s each on 60 vCPUs (AMD EPYC, Intel Xeon)."]}